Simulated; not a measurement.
{"formula": "Li2BeCl4", "space_group": "Pnma", "property": "infrared spectrum", "method": {"name": "r²SCAN, from the harmonic vibrations at Γ and the Born charges", "program": "dft", "known_error": "In our tests of r²SCAN on 200 measured infrared and Raman lines of 41 crystals, half of the frequencies were within 1.6% and nine in ten within 7%, soft ones worst, but no intensity was compared with a measurement."}, "notes": ["By symmetry, the optical modes are 11Ag + 7B1g + 11B2g + 7B3g, seen in Raman spectra alone; 13B1u + 9B2u + 13B3u, seen in infrared spectra alone; and 10Au, seen in neither.", "Only a few kinds of bond are examined in naming a mode's motion, so it may also stretch others.", "The lines are at their harmonic, transverse frequencies. Stability away from Γ wasn't calculated. Intensities are areas, averaged over directions and for a mole of the formula as it's written. A relative one has the largest as 100, and is null where symmetry forbids the line. Brackets give the direction of the field that is absorbed. Only the main shares of the kinetic energy are given.", "The remaining notes are on the crystal's structure and ground state.", "The gap of a halide in r²SCAN is typically 25 to 35% too narrow, by our tests."], "caution": "Some of these results are doubtful; see the notes after them.", "values": {"infrared_active_lines": 35, "strongest_line_cm-1": 501, "its_intensity_km_per_mol": 355, "total_intensity_km_per_mol": 2576, "highest_polar_longitudinal_frequency_cm-1": 641, "lines": [{"frequency_cm-1": 52, "symmetry": "Au", "relative_intensity": null, "raman_active": false, "kinetic_energy": "Cl 89%", "motion": "shifts BeCl₄ groups"}, {"frequency_cm-1": 61, "symmetry": "B3u (∥ a)", "relative_intensity": 0, "raman_active": false, "kinetic_energy": "Cl 85%", "motion": "shifts BeCl₄ groups"}, {"frequency_cm-1": 77, "symmetry": "B3g", "relative_intensity": null, "raman_active": true, "kinetic_energy": "Cl 90%", "motion": "turns BeCl₄ groups"}, {"frequency_cm-1": 78, "symmetry": "Ag", "relative_intensity": null, "raman_active": true, "kinetic_energy": "Cl 89%", "motion": "shifts BeCl₄ groups"}, {"frequency_cm-1": 90, "symmetry": "B1g", "relative_intensity": null, "raman_active": true, "kinetic_energy": "Cl 97%", "motion": "turns BeCl₄ groups"}, {"frequency_cm-1": 92, "symmetry": "B2g", "relative_intensity": null, "raman_active": true, "kinetic_energy": "Cl 91%", "motion": "shifts BeCl₄ groups"}, {"frequency_cm-1": 94, "symmetry": "Au", "relative_intensity": null, "raman_active": false, "kinetic_energy": "Cl 88%", "motion": "turns BeCl₄ groups"}, {"frequency_cm-1": 95, "symmetry": "B1u (∥ c)", "relative_intensity": 0, "raman_active": false, "kinetic_energy": "Cl 89%", "motion": "shifts BeCl₄ groups"}, {"frequency_cm-1": 97, "symmetry": "B2u (∥ b)", "relative_intensity": 0, "raman_active": false, "kinetic_energy": "Cl 90%", "motion": "turns BeCl₄ groups"}, {"frequency_cm-1": 105, "symmetry": "Ag", "relative_intensity": null, "raman_active": true, "kinetic_energy": "Cl 89%", "motion": "shifts BeCl₄ groups"}, {"frequency_cm-1": 108, "symmetry": "B2g", "relative_intensity": null, "raman_active": true, "kinetic_energy": "Cl 91%", "motion": "shifts BeCl₄ groups"}, {"frequency_cm-1": 109, "symmetry": "B3g", "relative_intensity": null, "raman_active": true, "kinetic_energy": "Cl 91%", "motion": "shifts BeCl₄ groups"}, {"frequency_cm-1": 116, "symmetry": "B1g", "relative_intensity": null, "raman_active": true, "kinetic_energy": "Cl 98%", "motion": "turns BeCl₄ groups"}, {"frequency_cm-1": 117, "symmetry": "Ag", "relative_intensity": null, "raman_active": true, "kinetic_energy": "Cl 99%", "motion": "turns BeCl₄ groups"}, {"frequency_cm-1": 124, "symmetry": "B3g", "relative_intensity": null, "raman_active": true, "kinetic_energy": "Cl 97%", "motion": "turns BeCl₄ groups"}, {"frequency_cm-1": 124, "symmetry": "Au", "relative_intensity": null, "raman_active": false, "kinetic_energy": "Cl 81%, Li 19%", "motion": "turns BeCl₄ groups"}, {"frequency_cm-1": 125, "symmetry": "B1u (∥ c)", "relative_intensity": 0, "raman_active": false, "kinetic_energy": "Cl 90%", "motion": "turns BeCl₄ groups"}, {"frequency_cm-1": 127, "symmetry": "B2g", "relative_intensity": null, "raman_active": true, "kinetic_energy": "Cl 98%", "motion": "turns BeCl₄ groups"}, {"frequency_cm-1": 129, "symmetry": "Au", "relative_intensity": null, "raman_active": false, "kinetic_energy": "Li 58%, Cl 41%"}, {"frequency_cm-1": 129, "symmetry": "B1g", "relative_intensity": null, "raman_active": true, "kinetic_energy": "Cl 95%"}, {"frequency_cm-1": 129, "symmetry": "B2u (∥ b)", "relative_intensity": 0, "raman_active": false, "kinetic_energy": "Li 52%, Cl 47%"}, {"frequency_cm-1": 133, "symmetry": "B2u (∥ b)", "relative_intensity": 21, "raman_active": false, "kinetic_energy": "Cl 51%, Li 49%"}, {"frequency_cm-1": 135, "symmetry": "B3u (∥ a)", "relative_intensity": 3, "raman_active": false, "kinetic_energy": "Cl 94%", "motion": "turns BeCl₄ groups"}, {"frequency_cm-1": 141, "symmetry": "Ag", "relative_intensity": null, "raman_active": true, "kinetic_energy": "Cl 89%", "motion": "bends BeCl₄ groups"}, {"frequency_cm-1": 150, "symmetry": "B2g", "relative_intensity": null, "raman_active": true, "kinetic_energy": "Cl 94%", "motion": "bends BeCl₄ groups"}, {"frequency_cm-1": 155, "symmetry": "B3g", "relative_intensity": null, "raman_active": true, "kinetic_energy": "Cl 66%, Li 33%"}, {"frequency_cm-1": 155, "symmetry": "B1g", "relative_intensity": null, "raman_active": true, "kinetic_energy": "Cl 100%", "motion": "bends BeCl₄ groups"}, {"frequency_cm-1": 160, "symmetry": "B3u (∥ a)", "relative_intensity": 13, "raman_active": false, "kinetic_energy": "Cl 64%, Li 35%", "motion": "bends BeCl₄ groups"}, {"frequency_cm-1": 161, "symmetry": "B1u (∥ c)", "relative_intensity": 0, "raman_active": false, "kinetic_energy": "Cl 72%, Li 26%", "motion": "bends BeCl₄ groups"}, {"frequency_cm-1": 168, "symmetry": "B2u (∥ b)", "relative_intensity": 10, "raman_active": false, "kinetic_energy": "Li 53%, Cl 47%"}, {"frequency_cm-1": 172, "symmetry": "B1u (∥ c)", "relative_intensity": 0, "raman_active": false, "kinetic_energy": "Li 51%, Cl 47%"}, {"frequency_cm-1": 182, "symmetry": "Au", "relative_intensity": null, "raman_active": false, "kinetic_energy": "Cl 74%, Li 26%", "motion": "bends BeCl₄ groups"}, {"frequency_cm-1": 184, "symmetry": "B3g", "relative_intensity": null, "raman_active": true, "kinetic_energy": "Li 51%, Cl 49%"}, {"frequency_cm-1": 185, "symmetry": "Au", "relative_intensity": null, "raman_active": false, "kinetic_energy": "Li 54%, Cl 41%"}, {"frequency_cm-1": 189, "symmetry": "B3u (∥ a)", "relative_intensity": 4, "raman_active": false, "kinetic_energy": "Li 54%, Cl 45%"}, {"frequency_cm-1": 190, "symmetry": "B2u (∥ b)", "relative_intensity": 44, "raman_active": false, "kinetic_energy": "Cl 63%, Li 37%", "motion": "bends BeCl₄ groups"}, {"frequency_cm-1": 192, "symmetry": "B1u (∥ c)", "relative_intensity": 10, "raman_active": false, "kinetic_energy": "Li 56%, Cl 40%"}, {"frequency_cm-1": 195, "symmetry": "B2g", "relative_intensity": null, "raman_active": true, "kinetic_energy": "Cl 69%, Li 27%", "motion": "bends BeCl₄ groups"}, {"frequency_cm-1": 200, "symmetry": "Ag", "relative_intensity": null, "raman_active": true, "kinetic_energy": "Li 66%, Cl 32%"}, {"frequency_cm-1": 200, "symmetry": "B1g", "relative_intensity": null, "raman_active": true, "kinetic_energy": "Li 55%, Cl 39%"}, {"frequency_cm-1": 202, "symmetry": "B2u (∥ b)", "relative_intensity": 2, "raman_active": false, "kinetic_energy": "Cl 80%", "motion": "bends BeCl₄ groups"}, {"frequency_cm-1": 204, "symmetry": "Ag", "relative_intensity": null, "raman_active": true, "kinetic_energy": "Li 70%, Cl 28%"}, {"frequency_cm-1": 207, "symmetry": "B3u (∥ a)", "relative_intensity": 0, "raman_active": false, "kinetic_energy": "Cl 87%", "motion": "bends BeCl₄ groups"}, {"frequency_cm-1": 207, "symmetry": "Au", "relative_intensity": null, "raman_active": false, "kinetic_energy": "Cl 55%, Li 43%"}, {"frequency_cm-1": 211, "symmetry": "B1u (∥ c)", "relative_intensity": 43, "raman_active": false, "kinetic_energy": "Li 55%, Cl 44%"}, {"frequency_cm-1": 213, "symmetry": "Ag", "relative_intensity": null, "raman_active": true, "kinetic_energy": "Cl 64%, Li 35%", "motion": "bends BeCl₄ groups"}, {"frequency_cm-1": 216, "symmetry": "B3u (∥ a)", "relative_intensity": 78, "raman_active": false, "kinetic_energy": "Li 72%, Cl 26%"}, {"frequency_cm-1": 219, "symmetry": "B3g", "relative_intensity": null, "raman_active": true, "kinetic_energy": "Cl 97%", "motion": "bends BeCl₄ groups"}, {"frequency_cm-1": 222, "symmetry": "B2g", "relative_intensity": null, "raman_active": true, "kinetic_energy": "Li 64%, Cl 35%"}, {"frequency_cm-1": 226, "symmetry": "B2u (∥ b)", "relative_intensity": 2, "raman_active": false, "kinetic_energy": "Li 82%, Cl 18%"}, {"frequency_cm-1": 228, "symmetry": "B1g", "relative_intensity": null, "raman_active": true, "kinetic_energy": "Cl 60%, Li 40%"}, {"frequency_cm-1": 229, "symmetry": "B3u (∥ a)", "relative_intensity": 18, "raman_active": false, "kinetic_energy": "Li 70%, Cl 26%"}, {"frequency_cm-1": 234, "symmetry": "B1u (∥ c)", "relative_intensity": 49, "raman_active": false, "kinetic_energy": "Li 75%, Cl 25%"}, {"frequency_cm-1": 244, "symmetry": "Au", "relative_intensity": null, "raman_active": false, "kinetic_energy": "Li 82%, Cl 16%"}, {"frequency_cm-1": 245, "symmetry": "B2g", "relative_intensity": null, "raman_active": true, "kinetic_energy": "Cl 92%", "motion": "bends BeCl₄ groups"}, {"frequency_cm-1": 248, "symmetry": "B1u (∥ c)", "relative_intensity": 31, "raman_active": false, "kinetic_energy": "Cl 75%, Li 22%", "motion": "bends BeCl₄ groups"}, {"frequency_cm-1": 251, "symmetry": "Ag", "relative_intensity": null, "raman_active": true, "kinetic_energy": "Cl 90%", "motion": "bends BeCl₄ groups"}, {"frequency_cm-1": 256, "symmetry": "B3u (∥ a)", "relative_intensity": 0, "raman_active": false, "kinetic_energy": "Cl 52%, Li 48%"}, {"frequency_cm-1": 261, "symmetry": "B1u (∥ c)", "relative_intensity": 5, "raman_active": false, "kinetic_energy": "Li 79%"}, {"frequency_cm-1": 275, "symmetry": "B3u (∥ a)", "relative_intensity": 16, "raman_active": false, "kinetic_energy": "Li 76%, Cl 19%"}, {"frequency_cm-1": 291, "symmetry": "B2u (∥ b)", "relative_intensity": 54, "raman_active": false, "kinetic_energy": "Li 92%"}, {"frequency_cm-1": 294, "symmetry": "Au", "relative_intensity": null, "raman_active": false, "kinetic_energy": "Li 91%"}, {"frequency_cm-1": 295, "symmetry": "B2g", "relative_intensity": null, "raman_active": true, "kinetic_energy": "Cl 78%, Li 22%", "motion": "stretches Be–Cl symmetrically"}, {"frequency_cm-1": 301, "symmetry": "B1u (∥ c)", "relative_intensity": 11, "raman_active": false, "kinetic_energy": "Cl 93%", "motion": "stretches Be–Cl symmetrically"}, {"frequency_cm-1": 302, "symmetry": "B3u (∥ a)", "relative_intensity": 2, "raman_active": false, "kinetic_energy": "Cl 91%", "motion": "stretches Be–Cl symmetrically"}, {"frequency_cm-1": 304, "symmetry": "Ag", "relative_intensity": null, "raman_active": true, "kinetic_energy": "Cl 100%", "motion": "stretches Be–Cl symmetrically"}, {"frequency_cm-1": 331, "symmetry": "B2g", "relative_intensity": null, "raman_active": true, "kinetic_energy": "Li 69%, Cl 31%"}, {"frequency_cm-1": 347, "symmetry": "B3u (∥ a)", "relative_intensity": 5, "raman_active": false, "kinetic_energy": "Li 91%"}, {"frequency_cm-1": 357, "symmetry": "B1u (∥ c)", "relative_intensity": 7, "raman_active": false, "kinetic_energy": "Li 95%"}, {"frequency_cm-1": 499, "symmetry": "Ag", "relative_intensity": null, "raman_active": true, "kinetic_energy": "Be 89%", "motion": "stretches Be–Cl antisymmetrically"}, {"frequency_cm-1": 501, "symmetry": "B2u (∥ b)", "relative_intensity": 100, "raman_active": false, "kinetic_energy": "Be 86%", "motion": "stretches Be–Cl antisymmetrically"}, {"frequency_cm-1": 505, "symmetry": "B3g", "relative_intensity": null, "raman_active": true, "kinetic_energy": "Be 89%", "motion": "stretches Be–Cl antisymmetrically"}, {"frequency_cm-1": 508, "symmetry": "B2g", "relative_intensity": null, "raman_active": true, "kinetic_energy": "Be 87%", "motion": "stretches Be–Cl antisymmetrically"}, {"frequency_cm-1": 529, "symmetry": "B3u (∥ a)", "relative_intensity": 82, "raman_active": false, "kinetic_energy": "Be 80%", "motion": "stretches Be–Cl antisymmetrically"}, {"frequency_cm-1": 534, "symmetry": "B1g", "relative_intensity": null, "raman_active": true, "kinetic_energy": "Be 85%", "motion": "stretches Be–Cl antisymmetrically"}, {"frequency_cm-1": 538, "symmetry": "Au", "relative_intensity": null, "raman_active": false, "kinetic_energy": "Be 81%", "motion": "stretches Be–Cl antisymmetrically"}, {"frequency_cm-1": 573, "symmetry": "Ag", "relative_intensity": null, "raman_active": true, "kinetic_energy": "Be 90%", "motion": "stretches Be–Cl antisymmetrically"}, {"frequency_cm-1": 577, "symmetry": "B1u (∥ c)", "relative_intensity": 27, "raman_active": false, "kinetic_energy": "Be 82%", "motion": "stretches Be–Cl antisymmetrically"}, {"frequency_cm-1": 583, "symmetry": "B2g", "relative_intensity": null, "raman_active": true, "kinetic_energy": "Be 90%", "motion": "stretches Be–Cl antisymmetrically"}, {"frequency_cm-1": 586, "symmetry": "B1u (∥ c)", "relative_intensity": 84, "raman_active": false, "kinetic_energy": "Be 86%", "motion": "stretches Be–Cl antisymmetrically"}, {"frequency_cm-1": 604, "symmetry": "B3u (∥ a)", "relative_intensity": 0, "raman_active": false, "kinetic_energy": "Be 87%", "motion": "stretches Be–Cl antisymmetrically"}]}, "structure": {"cell": {"a": 12.469, "b": 7.301, "c": 5.792}, "sites": [["Li", "4a", 0, 0, 0], ["Li", "4c", 0.2317, 0.25, 0.4904], ["Be", "4c", 0.4114, 0.25, 0.8967], ["Cl", "4c", 0.0633, 0.25, 0.7389], ["Cl", "4c", 0.4096, 0.25, 0.2426], ["Cl", "8d", 0.1633, 0.5269, 0.2571]], "relaxed_in": "r²SCAN", "starting_structure": "a calculated one from the Materials Cloud three-dimensional crystals database, as copied in the data set Massive Atomic Diversity"}, "ground_state": {"method": "r²SCAN", "program": "dft", "energy_above_hull_meV_per_atom": 0, "magnetic_order": "none"}, "notes_on_the_results": {"notes": ["The second strongest line, at 586 cm⁻¹, is 84% as strong as the strongest, so a small error could make them change places.", "The Born charges, as means over directions and each element's atoms, are 1.18 for Li, 1.75 for Be and −1.03 for Cl. A line's dipole needn't follow from the mean Born charges, since their principal values run from −1.64 to −0.75 for Cl."]}, "run_times": {"this_property": ["r²SCAN DFPT Γ-point phonons, permittivity and Born charges with their ground state (28 atoms, 16 k-points, further k-points of its own for the field's response): 97 s on 16 vCPUs (Intel Xeon)."]}}